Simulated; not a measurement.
{"formula": "NaCl", "space_group": "Fm-3m", "property": "the electronic and static permittivities, Born charges and optical vibrations at Γ", "method": {"name": "the dielectric response, starting from the crystal as relaxed in PBEsol", "program": "our DFT code", "run_in": "PBEsol", "as_run": ["Our DFT code calculated the response to a field and the vibrations at Γ by perturbation theory in PBEsol, for the relaxed crystal."], "by_quantity": ["birefringence: PBEsol, of the electrons alone, at long wavelengths; in size", "refractive index: PBEsol, of the electrons alone, at long wavelengths"], "in_general": "Perturbation theory gives the electronic permittivity and, except in most magnets, the Born charges. Where it can't take the ground state's functional, another stands in. Harmonic vibrations give the ions' part. Against measurements, r²SCAN's electronic permittivity was typically 5% off (HSE06's 2%), at worst 31% high or 66% low, and the top frequency 3%. Across 120 crystals, r²SCAN's static permittivity was typically 4% off below 20, and 21% above. Our DFT code gives the electrons' response and force constants. A repeat uses VASP. Our own scripts take slopes where runs give only forces or Berry phases, impose symmetry and sum rules, find the modes, and apply Gonze and Lee's formulas."}, "notes": ["Our DFT code calculated the response to a field and the vibrations at Γ by perturbation theory in PBEsol, for the relaxed crystal."], "values": {"electronic_permittivity": 2.57, "static_permittivity": 6.0, "refractive_index": 1.602, "birefringence": 0, "lowest_optical_vibration_at_Γ_in_cm⁻¹": 166, "highest_vibration_at_Γ_without_the_longitudinal_shift_in_cm⁻¹": 166, "highest_vibration_at_Γ_with_the_longitudinal_shift_in_cm⁻¹": 255}, "structure": {"cell": {"a": 5.601}, "sites": [["Na", "4a", 0, 0, 0], ["Cl", "4b", 0.5, 0.5, 0.5]], "relaxed_in": "PBEsol", "starting_structure": "a measured one from the Crystallography Open Database"}, "notes_on_the_results": {"notes": ["Electronic permittivity ε∞, with the ions held: 2.57. Well below the gap and above the vibrations, the mean gives a refractive index of 1.602.", "Born charges in e, as means over directions: Na +1.09, Cl −1.09.", "Static permittivity, with the ions free and the cell held: 6.02. The ions' part comes from the vibration at 166 cm⁻¹, whose kinetic energy is 61% Na and 39% Cl.", "Optical vibrations at Γ, without the longitudinal shift, in cm⁻¹: 166* (×3). Those marked * are infrared-active. With the field that a long polar wave brings, the highest frequency in any direction is 255 cm⁻¹."]}, "run_times": {"this_calculation": ["Our DFT code, PBEsol DFPT Γ-point phonons, permittivity and Born charges with their ground state (2 atoms, 6×6×6 k-mesh, 6×6×6 k-mesh for the field's response in a reduced basis): 4 s on 4 vCPUs (Intel Xeon)."]}}